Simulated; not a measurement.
{"formula": "Ca3SeS2", "space_group": "P-3m1", "property": "surface energy and band edges", "of": {"face": "(1 0 -1 0)", "termination": "Ca (out of CaS), with S (out of CaS) at 1.18 Å and CaSe at 2.36 Å beneath it as cut"}, "method": {"name": "r²SCAN on a slab, with HSE06 for the band edges that are marked so", "program": "dft", "known_error": "In our tests on ten faces, ionisation energies were on average 0.4 eV off in HSE06 and 0.8 in r²SCAN, and up to 1.1 and 1.7 too low (MgO), and seven faces' affinities 0.3 and 0.4 eV off on average, and up to 0.9 and 1.2; the surface energy is untested."}, "notes": ["The band edges are the crystal's own, and leave out the face's states in the gap.", "The cut isn't flat, but goes round some atoms.", "The cut breaks 9.8 Ca–S (2.86 to 2.87 Å) and 9.8 Ca–Se (2.93 Å) bonds per nm², for the two new faces together.", "The slab is bare and stoichiometric. A learned potential (PET-OMat) chose its cut and starting positions, from which r²SCAN relaxed it, with its middle held. A reconstruction may have been missed.", "The remaining notes are on the crystal's structure and ground state.", "The gap in r²SCAN is typically 20 to 30% too narrow, by our tests."], "caution": "Some of these results are doubtful; see the notes after them.", "structure": {"cell": {"a": 4.083, "c": 10.008}, "sites": [["Ca", "1a", 0, 0, 0], ["Ca", "2d", "1/3", "2/3", 0.3255], ["Se", "1b", 0, 0, 0.5], ["S", "2d", "1/3", "2/3", 0.8372]], "relaxed_in": "r²SCAN", "starting_structure": "a calculated one from the Open Quantum Materials Database", "slab": {"atoms": 36, "thickness_A": 21.2, "surface_cell": {"a": 4.08, "b": 10.01, "gamma": 90.0}}}, "values": {"surface_energy_J_per_m2": 1.13, "ionisation_energy_eV": 3.03, "electron_affinity_eV": 0.47, "ionisation_energy_hse06_eV": 3.32, "electron_affinity_hse06_eV": 0.21, "gap_at_face_eV": 1.69, "filled_surface_states_above_valence_top_eV": 0.24, "empty_surface_states_below_conduction_bottom_eV": 0.63, "tensile_surface_stress_averaged_over_directions_N_per_m": -0.3, "outer_atoms_move_out_from_slab_middle_A": {"Ca": -0.47}}, "ground_state": {"method": "r²SCAN", "program": "dft", "energy_above_hull_meV_per_atom": 7, "magnetic_order": "none"}, "notes_on_the_results": {"notes": ["The lowest of the face's empty states lies only 1.11 eV under the vacuum level, and so may reach well outside the face.", "Another cut of this face gives 1.07 J/m²."]}, "run_times": {"this_property": ["The learned potential PET-OMat, first guess at the structure, which DFT may not use (6 atoms): 11 s on 4 vCPUs (AMD EPYC).", "The learned potential PET-OMat, screening and relaxations of candidate slabs, 3 runs (at most 128 atoms): from 45 s (1 face) to 2.0 min (14 faces) on 16 vCPUs, summing to 3.7 min.", "r²SCAN relaxation in a fixed cell, 10 runs (cell with vacuum): from 27 s (30 atoms, 8 k-points, 4 steps) to 86 s (84 atoms, 4 k-points, 4 steps) on 16 vCPUs (Intel Xeon), summing to 8.0 min.", "r²SCAN single point, 8 runs: from 9 s (6 atoms, 70 k-points) to 77 s (30 atoms, 10 k-points, cell with vacuum) on 4 vCPUs (Intel Xeon), summing to 4.0 min.", "r²SCAN single point, 11 runs (cell with vacuum): from 10 s (48 atoms, 4 k-points) to 98 s (84 atoms, 6 k-points) on 16 vCPUs, summing to 8.2 min.", "r²SCAN single point with band energies, 5 runs (cell with vacuum): from 67 s (36 atoms, 10 k-points, bands at 21 k-points) to 2.9 min (84 atoms, 6 k-points, bands at 17 k-points) on 16 vCPUs (Intel Xeon), summing to 10 min.", "r²SCAN single point with band energies, 2 runs (6 atoms, bands at 1 k-point): 6 s (50 k-points) and 7 s (72 k-points) on 4 vCPUs (Intel Xeon).", "HSE06 single point (6 atoms, 72 k-points): 10 s on 16 vCPUs (AMD EPYC).", "HSE06 single point, 5 runs (cell with vacuum): from 37 s (30 atoms, 3 k-points) to 2.1 min (48 atoms, 4 k-points) on 16 vCPUs, summing to 6.5 min.", "Together these used 10 vCPU-hours.", "These runs were for 5 cuts of its faces together."]}}